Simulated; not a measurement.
{"material": "amorphous SiO₂/largely crystalline HfO₂ with an oxide layer of 50% Ba and 50% Te", "family": "dipole layers between amorphous silica and largely crystalline hafnia", "design": {"dopant": "Te", "codopant": "Ba", "share": 50}, "added_cations_1e14_per_cm2": {"Ba": 3.63, "Te": 3.63}, "method": "Learned potentials made this structure. NEP89 quenched the two films, and PET-MAD relaxed them, and then, with every mass set to 25 u, melted the middle of the stack at 5000 K, held it at 3200 K for 4.5 ps, cooled it to 1400 K in 9 ps and then to 100 K, and relaxed it. r²SCAN at 500 eV (PAW, Γ point, dipole correction) then relaxed it for up to 12 steps, towards 0.12 eV/Å. Atoms tagged 0 stayed where the potentials put them, and those tagged 2 moved as one body. The undoped stacks' and crystalline oxides' values were calculated beforehand in the DFT code, with the same PAW files. A threshold shift is the vacuum step of a blank, which is the same stack with a layer of HfO₂, less this stack's.", "check_against_measurements": "This method missed its check: for six elements, differences between mean shifts were 0.32 V off, where 0.25 was allowed and predicting no change gives 0.44. That supports a large change's direction, and not its size. The other quantities are unchecked. No measured shift was compared for Ba. No measured shift was compared for Te.", "limits": "There is no silicon channel, gate metal or fixed charge, and the layer was put at the interface by hand. The potentials have no explicit long-range electrostatics. PET-MAD's energies favour large dipoles more than r²SCAN's do, so it probably exaggerates differences between layers. The slab's free faces can set its gap. The melt's height is fixed by an assumed volume for each oxide, which the added thickness mostly repeats.", "note": "This is one small glass. Its step scatters from glass to glass by 0.6 to 1.2 V, depending on the layer, so only the mean of many is a prediction. A state's shares are as the DFT code divides it among the atoms, and another division would give other shares.", "zero_of_the_shifts": "The blank only adds HfO₂ to HfO₂, which should shift nothing, yet its vacuum step lies 0.26 ± 0.05 V from that of the stack with no layer, for an unknown cause. So the zero of these shifts is unsure by about that much, and those from the blank were mostly more negative than the measured ones.", "threshold_shift_of_all_cells_V": {"mean": -1.042, "standard_error": 0.08, "cells": 127, "mean_from_the_stack_with_no_layer": -0.766}, "r2SCAN": {"vacuum_step_hafnia_less_silica_eV": -0.102, "slab_gap_eV": 3.859, "highest_filled_state_shares": {"Si": 0.0, "O": 0.95, "Hf": 0.04, "Te": 0.0, "Ba": 0.01}, "lowest_empty_state_shares": {"Si": 0.04, "O": 0.51, "Hf": 0.02, "Te": 0.4, "Ba": 0.03}, "threshold_shift_V": -1.302, "largest_force_left_eV_per_angstrom": 0.623, "dopants": {"Ba": {"effective_coordination_number": 5.47, "oxygen_bond_angstrom": 2.69, "share_of_its_oxygens_on_Si": 0.05, "share_of_its_oxygens_on_Hf": 0.8}, "Te": {"effective_coordination_number": 2.95, "oxygen_bond_angstrom": 1.901, "share_of_its_oxygens_on_Si": 0.08, "share_of_its_oxygens_on_Hf": 0.5}}, "Si_O_Si_bridges": 47, "oxygens_on_one_Si": 2, "O_O_bonds": 0}, "structure_from_the_learned_potentials": {"cell_angstrom": [10.5, 10.5, 30.0], "elements": "Si O Si O O Si Si O Si O O O O Si O Si O O O O Si O Si O O Si Si Si O O O O Si O O Si O O O Si O O O Si O Si O O O O O O O Si Si O O O O O O O Si Si Si O Si O O Si O O O Hf O O O Hf Hf O Hf O O O O O O O O O O Hf O O O Hf O O O Hf O O O O O Hf O O O Hf O Hf O Hf Hf O Hf O O O O O Hf Hf O Hf Hf O O O Hf O Hf Hf O O Hf O O O Hf O Hf Hf O Te O Ba O Ba O Ba Ba Te O Te O O O Te O O O O", "tags": "00001100011011111111101000011110101011010100110101001100111000000000110012211121221212212221111111212211222122122122121112221111221221122122211111111111111111111111", "positions_angstrom": [[4.75, 7.036, 8.727], [2.42, 5.132, 5.981], [0.911, 1.338, 6.246], [9.968, 1.146, 5.477], [8.425, 0.516, 12.054], [7.369, 5.702, 9.416], [4.015, 5.354, 6.358], [6.361, 6.863, 8.937], [9.177, 10.267, 5.91], [10.284, 8.134, 9.983], [4.972, 4.14, 12.25], [8.077, 5.046, 8.079], [2.292, 3.655, 12.651], [4.355, 0.551, 11.084], [6.59, 4.504, 10.211], [0.206, 8.17, 11.564], [3.173, 4.334, 10.292], [9.817, 7.092, 12.375], [4.554, 0.701, 9.488], [2.183, 8.798, 9.346], [1.758, 4.649, 9.526], [4.184, 5.686, 7.967], [2.961, 8.387, 10.7], [8.884, 2.545, 8.191], [4.571, 6.675, 5.57], [6.017, 2.934, 6.333], [1.333, 4.062, 6.574], [7.099, 1.186, 11.446], [1.802, 7.756, 11.675], [7.568, 5.123, 12.628], [3.502, 9.728, 11.441], [9.097, 10.41, 7.55], [0.724, 3.471, 12.15], [2.568, 8.235, 5.589], [3.656, 1.923, 11.551], [8.727, 3.839, 7.218], [0.146, 9.732, 12.063], [7.075, 1.21, 9.816], [7.56, 3.459, 6.129], [8.171, 6.654, 12.223], [10.188, 4.301, 6.581], [7.091, 2.669, 12.048], [1.618, 2.688, 5.74], [0.97, 7.788, 8.942], [1.41, 6.215, 9.197], [9.961, 0.613, 11.563], [4.386, 8.223, 7.666], [0.264, 1.894, 12.209], [6.209, 0.022, 7.585], [9.922, 0.768, 9.97], [0.701, 8.116, 7.408], [10.209, 9.089, 5.389], [0.645, 4.047, 10.612], [3.588, 3.552, 11.654], [6.171, 10.5, 5.955], [0.667, 1.459, 7.845], [8.198, 6.481, 10.573], [1.312, 9.661, 18.912], [4.127, 7.368, 10.208], [5.818, 1.536, 5.494], [7.659, 10.104, 5.38], [1.819, 3.884, 8.096], [4.148, 8.184, 6.044], [5.887, 1.155, 8.695], [1.2, 8.951, 6.103], [4.926, 4.071, 5.941], [9.696, 1.158, 8.436], [5.078, 9.391, 5.454], [10.458, 4.3, 13.323], [6.558, 4.166, 11.802], [1.77, 10.483, 6.115], [5.759, 2.565, 7.904], [1.536, 7.814, 20.985], [4.294, 2.544, 24.196], [0.294, 9.548, 22.608], [6.806, 0.82, 20.894], [7.086, 8.56, 17.694], [5.408, 1.957, 17.079], [6.96, 7.794, 23.093], [5.499, 0.308, 15.979], [4.297, 6.043, 24.195], [3.151, 0.795, 24.618], [1.116, 0.791, 20.937], [5.593, 7.792, 24.566], [1.866, 5.842, 19.033], [0.296, 6.046, 22.608], [5.545, 9.547, 22.61], [4.037, 2.34, 18.61], [0.342, 4.294, 24.563], [8.07, 2.544, 22.804], [8.073, 6.044, 22.803], [0.215, 2.684, 20.546], [9.936, 6.98, 18.622], [5.883, 0.279, 18.643], [6.56, 2.709, 18.796], [0.34, 6.181, 20.371], [7.25, 5.999, 18.853], [4.008, 0.74, 20.657], [8.401, 4.294, 24.616], [8.175, 7.763, 19.272], [5.542, 2.545, 22.609], [3.153, 7.795, 24.617], [9.579, 4.539, 20.341], [2.548, 8.831, 14.837], [0.291, 2.543, 22.605], [9.546, 2.543, 24.192], [3.15, 4.295, 24.62], [3.766, 6.566, 13.617], [5.592, 4.293, 24.565], [9.549, 9.543, 24.196], [6.703, 8.139, 20.79], [9.546, 6.043, 24.193], [0.344, 0.795, 24.565], [5.315, 2.542, 20.448], [1.709, 4.294, 23.092], [2.823, 9.545, 22.806], [2.631, 0.666, 19.103], [5.545, 6.044, 22.608], [4.383, 8.726, 19.147], [9.451, 7.719, 20.923], [1.482, 4.235, 20.941], [8.403, 0.796, 24.62], [4.296, 9.544, 24.194], [6.959, 0.794, 23.094], [9.039, 2.209, 19.596], [0.213, 9.332, 20.532], [5.197, 9.326, 17.272], [2.001, 4.889, 15.537], [2.82, 2.545, 22.807], [2.824, 6.043, 22.806], [2.72, 4.04, 19.055], [5.593, 0.796, 24.567], [1.709, 0.794, 23.091], [7.948, 4.197, 19.244], [10.305, 6.49, 15.311], [8.071, 9.545, 22.812], [1.711, 7.794, 23.092], [3.329, 10.495, 17.374], [8.402, 7.792, 24.619], [0.344, 7.796, 24.564], [6.959, 4.294, 23.092], [6.75, 4.057, 20.926], [5.424, 9.763, 20.494], [7.843, 0.813, 18.942], [10.444, 1.858, 16.134], [8.813, 2.691, 15.968], [9.002, 9.79, 19.4], [2.089, 0.915, 15.14], [4.016, 4.025, 20.523], [4.881, 6.342, 20.117], [4.918, 7.766, 15.937], [1.607, 7.629, 17.249], [7.679, 6.644, 15.745], [4.215, 4.524, 15.76], [7.419, 7.574, 13.248], [4.217, 8.248, 14.165], [7.78, 1.394, 16.961], [5.76, 0.384, 11.877], [3.732, 2.687, 15.9], [1.084, 5.81, 14.157], [1.471, 2.426, 18.932], [8.8, 4.031, 17.3], [3.878, 4.984, 17.57], [6.02, 3.738, 16.212]]}, "structure_after_r2SCAN": {"cell_angstrom": [10.5, 10.5, 30.0], "elements": "Si O Si O O Si Si O Si O O O O Si O Si O O O O Si O Si O O Si Si Si O O O O Si O O Si O O O Si O O O Si O Si O O O O O O O Si Si O O O O O O O Si Si Si O Si O O Si O O O Hf O O O Hf Hf O Hf O O O O O O O O O O Hf O O O Hf O O O Hf O O O O O Hf O O O Hf O Hf O Hf Hf O Hf O O O O O Hf Hf O Hf Hf O O O Hf O Hf Hf O O Hf O O O Hf O Hf Hf O Te O Ba O Ba O Ba Ba Te O Te O O O Te O O O O", "tags": "00001100011011111111101000011110101011010100110101001100111000000000110012211121221212212221111111212211222122122122121112221111221221122122211111111111111111111111", "positions_angstrom": [[4.75, 7.036, 8.727], [2.42, 5.132, 5.981], [0.911, 1.338, 6.246], [9.968, 1.146, 5.477], [8.416, 0.542, 12.053], [7.362, 5.686, 9.395], [4.015, 5.354, 6.358], [6.361, 6.863, 8.937], [9.177, 10.267, 5.91], [10.278, 8.174, 9.954], [4.957, 4.232, 12.231], [8.077, 5.046, 8.079], [2.328, 3.557, 12.605], [4.377, 0.535, 11.039], [6.573, 4.507, 10.197], [0.173, 8.213, 11.543], [3.18, 4.358, 10.268], [9.791, 7.131, 12.343], [4.546, 0.658, 9.44], [2.19, 8.8, 9.311], [1.75, 4.654, 9.526], [4.184, 5.686, 7.967], [2.946, 8.406, 10.679], [8.884, 2.545, 8.191], [4.571, 6.675, 5.57], [6.017, 2.934, 6.333], [1.333, 4.062, 6.574], [7.083, 1.19, 11.456], [1.769, 7.794, 11.63], [7.593, 5.149, 12.573], [3.477, 9.752, 11.405], [9.097, 10.41, 7.55], [0.717, 3.52, 12.173], [2.568, 8.235, 5.589], [3.772, 1.949, 11.491], [8.727, 3.839, 7.218], [0.136, 9.768, 12.041], [7.059, 1.239, 9.82], [7.56, 3.459, 6.129], [8.178, 6.667, 12.114], [10.188, 4.301, 6.581], [7.01, 2.672, 12.059], [1.618, 2.688, 5.74], [0.97, 7.788, 8.942], [1.406, 6.217, 9.182], [9.95, 0.655, 11.569], [4.386, 8.223, 7.666], [0.214, 1.952, 12.2], [6.209, 0.022, 7.585], [9.911, 0.788, 9.969], [0.701, 8.116, 7.408], [10.209, 9.089, 5.389], [0.654, 4.066, 10.611], [3.616, 3.561, 11.612], [6.171, 10.5, 5.955], [0.667, 1.459, 7.845], [8.285, 6.432, 10.48], [1.974, 10.242, 18.472], [4.118, 7.378, 10.202], [5.818, 1.536, 5.494], [7.659, 10.104, 5.38], [1.819, 3.884, 8.096], [4.148, 8.184, 6.044], [5.887, 1.155, 8.695], [1.2, 8.951, 6.103], [4.926, 4.071, 5.941], [9.696, 1.158, 8.436], [5.078, 9.391, 5.454], [10.587, 4.437, 13.325], [6.553, 4.191, 11.794], [1.77, 10.483, 6.115], [5.759, 2.565, 7.904], [2.182, 8.386, 20.59], [4.924, 3.099, 23.813], [0.923, 10.102, 22.225], [7.426, 1.348, 20.52], [7.73, 8.968, 17.298], [5.935, 2.248, 16.752], [7.589, 8.349, 22.71], [6.201, 0.638, 15.573], [4.926, 6.597, 23.812], [3.78, 1.349, 24.235], [1.769, 1.338, 20.549], [6.222, 8.347, 24.183], [2.566, 6.417, 18.704], [0.925, 6.601, 22.224], [6.174, 10.101, 22.226], [4.674, 2.906, 18.331], [0.97, 4.848, 24.18], [8.699, 3.099, 22.421], [8.702, 6.599, 22.42], [0.839, 3.24, 20.167], [10.586, 7.499, 18.245], [6.554, 0.695, 18.275], [7.18, 3.17, 18.453], [0.997, 6.721, 19.996], [7.931, 6.494, 18.423], [4.651, 1.262, 20.305], [9.03, 4.849, 24.232], [8.84, 8.281, 18.934], [6.171, 3.1, 22.226], [3.782, 8.35, 24.234], [10.224, 5.078, 19.901], [3.271, 9.558, 14.694], [0.92, 3.098, 22.222], [10.175, 3.098, 23.809], [3.779, 4.85, 24.237], [3.659, 7.01, 13.708], [6.221, 4.848, 24.182], [10.178, 10.098, 23.813], [7.346, 8.667, 20.407], [10.174, 6.598, 23.81], [0.973, 1.35, 24.182], [5.94, 3.099, 20.102], [2.338, 4.849, 22.709], [3.452, 10.1, 22.422], [3.273, 1.258, 18.772], [6.174, 6.598, 22.225], [5.006, 9.215, 18.769], [10.112, 8.261, 20.552], [2.104, 4.784, 20.562], [9.032, 1.351, 24.237], [4.926, 10.099, 23.811], [7.588, 1.349, 22.711], [9.68, 2.739, 19.214], [0.882, 9.888, 20.127], [5.886, 9.72, 16.905], [2.535, 5.02, 15.276], [3.449, 3.1, 22.424], [3.452, 6.598, 22.423], [3.361, 4.589, 18.72], [6.222, 1.351, 24.184], [2.338, 1.348, 22.708], [8.574, 4.669, 18.848], [11.097, 6.973, 15.046], [8.7, 10.099, 22.429], [2.34, 8.349, 22.708], [4.17, 11.25, 17.067], [9.031, 8.346, 24.236], [0.972, 8.35, 24.181], [7.588, 4.849, 22.708], [7.386, 4.615, 20.525], [6.036, 10.28, 20.119], [8.474, 1.334, 18.608], [10.874, 2.276, 15.755], [9.261, 3.104, 15.558], [9.641, 10.294, 19.009], [2.571, 1.479, 14.915], [4.645, 4.591, 20.2], [5.568, 6.852, 19.715], [5.456, 8.108, 15.655], [2.271, 8.116, 16.874], [8.378, 6.963, 15.644], [4.866, 4.896, 15.433], [7.341, 7.664, 12.99], [4.681, 8.58, 13.947], [8.318, 1.831, 16.622], [5.769, 0.324, 11.839], [4.365, 3.072, 15.556], [1.659, 5.95, 13.922], [2.089, 2.992, 18.553], [9.34, 4.508, 16.838], [4.501, 5.466, 17.189], [6.608, 4.109, 15.92]]}, "run_times": ["melt and quench of 2 cells with the learned potential PET-MAD, 64 runs (164 atoms): 2,436 to 5,922 s each on 4 vCPUs (AMD EPYC, Intel Xeon).", "r²SCAN relaxation, 127 runs (164 atoms): 134 to 1,048 s each on 16 vCPUs (AMD EPYC, Intel Xeon).", "HSE06 single point, 4 runs (164 atoms): 400 to 877 s each on 16 vCPUs (AMD EPYC, Intel Xeon)."]}